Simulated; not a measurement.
{"formula": "CrMoSiO6", "space_group": "P4_2nm", "property": "lattice thermal conductivity", "of": {"temperature_K": 600}, "method": {"name": "the phonons' Boltzmann equation with three-phonon, four-phonon and isotope scattering but none by spins, and wave-like tunnelling between branches, on forces from r²SCAN+U", "program": "The DFT code, phono3py 4.13 and FourPhonon 1.3, with our own scripts for the force constants", "known_error": "In our test of r²SCAN near 300 K on 44 crystals that are bonded in three dimensions, it lay typically 13% above single crystals' measured values and 50% above polycrystals', and one in ten was off by a factor of 2. None of those was a metal or a magnet, or held hydrogen."}, "notes": ["Cr and Mo are ordered here on sites with like surroundings, over which a real sample may mix them at random. The conductivity is the ordered model's. Scattering by disorder is left out, so the disordered alloy's may be several times lower, above all where it mixes unlike masses.", "The conductivity is a mean over directions, for the perfect lattice as it is at 0 K, whether or not that survives to this temperature.", "The force constants were fitted to the forces in 78 randomly displaced supercells, with Born charges found by perturbation theory with PBEsol+U, on the crystal as relaxed in that, with a U of 2.8 eV on Cr and 4.38 eV on Mo.", "The forces are those of the antiferromagnetic state that was calculated, at 0 K. Heat that the spins carry is left out, and so is their scattering of phonons. That scattering would lower the lattice's part, above all where the spins are disordered. In our test at 300 K, MnF₂, MnO and MnTe, and NiO and Fe₂O₃ with a U, came out at 0.7 to 1.4 times their measured conductivities, but Cr₂O₃ at 3.4 times.", "The strongest bonds set the cubic forces' share, which says little of a loosely held atom.", "The carriers' medians are weighted by the heat that each mode carries, and that of the free path needn't be the product of the other two. These medians follow whichever modes still carry the heat, so more scattering can raise them.", "Branches are counted from the lowest at each wavevector.", "The phonons' mesh has 405 wavevectors, and a listed mode's share of the heat is that of all its equivalent wavevectors together. The modes nearest Γ also stand for the longer waves that the mesh misses, so their shares, and those of the lowest frequencies, depend on the mesh.", "Tunnelling between branches is in the conductivity, and is left out of the shares of the heat and of the medians.", "An element's sites are numbered in the order in which the structure lists them.", "The heat capacity and the diffusivity too are the vibrations' alone.", "Wavevectors q are in the reciprocal axes of the conventional cell.", "The remaining notes are on the crystal's structure and ground state.", "The gap in r²SCAN+U may be too narrow, but a U on Mo or W can also open a gap in a crystal that is really a metal.", "r²SCAN+U can choose the wrong magnetic order, or give one to a crystal that really has none."], "values": {"conductivity_W_per_m_K": 13, "conductivity_by_axis_W_per_m_K": {"a": 13, "b": 13, "c": 13}, "isotopically_pure_conductivity_W_per_m_K": 13, "conductivity_in_100_nm_grains_W_per_m_K": 8.3, "conductivity_by_axis_within_one_100_nm_grain_W_per_m_K": {"a": 8.5, "b": 8.5, "c": 7.9}, "frequency_below_which_heat_is_carried_in_100_nm_grains_cm-1": {"50%": 135, "90%": 319}, "percent_of_heat_by_the_lowest_three_branches_in_100_nm_grains": 62, "lattice_thermal_diffusivity_mm2_per_s": 3.3, "isochoric_heat_capacity_MJ_per_m3_K": 3.86, "heat_carriers": {"median_free_path_nm": 43, "median_speed_km_per_s": 4.7, "median_lifetime_ps": 8.6, "percent_of_heat_capacity_that_carries_half_the_heat": 0.63}, "frequency_below_which_heat_is_carried_cm-1": {"50%": 103, "90%": 272}, "percent_of_heat_by_frequency_cm-1": {"0 to 50": 13, "50 to 100": 35, "100 to 150": 24, "150 to 200": 13, "200 to 250": 5, "250 to 300": 3, "300 to 350": 2, "350 to 400": 2, "over 400": 3}, "percent_of_heat_by_branch": {"1": 35, "2": 19, "3": 20, "4": 4, "5": 7, "6": 2, "7 to 54": 13}, "modes_that_carry_the_most_heat": [{"branch": 3, "at": "q = (1/9, 0, 0)", "equivalent_wavevectors": 4, "frequency_cm-1": 70, "speed_km_per_s": 8.2, "lifetime_ps": 20, "percent_of_heat": 5.0}, {"branch": 1, "at": "q = (1/9, 0, 0)", "equivalent_wavevectors": 4, "frequency_cm-1": 45, "speed_km_per_s": 5.2, "lifetime_ps": 44, "percent_of_heat": 4.6}, {"branch": 3, "at": "q = (1/9, 0, 1/5)", "equivalent_wavevectors": 8, "frequency_cm-1": 104, "speed_km_per_s": 9.0, "lifetime_ps": 8.9, "percent_of_heat": 4.5}, {"branch": 1, "at": "q = (1/9, 0, 1/5)", "equivalent_wavevectors": 8, "frequency_cm-1": 55, "speed_km_per_s": 4.7, "lifetime_ps": 29, "percent_of_heat": 4.0}, {"branch": 3, "at": "q = (0, 0, 1/5)", "equivalent_wavevectors": 2, "frequency_cm-1": 74, "speed_km_per_s": 9.6, "lifetime_ps": 26, "percent_of_heat": 3.9}, {"branch": 1, "at": "q = (1/9, 1/9, 0)", "equivalent_wavevectors": 4, "frequency_cm-1": 45, "speed_km_per_s": 3.8, "lifetime_ps": 83, "percent_of_heat": 3.8}, {"branch": 1, "at": "q = (1/9, 1/9, 1/5)", "equivalent_wavevectors": 8, "frequency_cm-1": 61, "speed_km_per_s": 4.5, "lifetime_ps": 30, "percent_of_heat": 3.4}, {"branch": 1, "at": "q = (2/9, 1/9, 1/5)", "equivalent_wavevectors": 16, "frequency_cm-1": 91, "speed_km_per_s": 4.8, "lifetime_ps": 11, "percent_of_heat": 2.2}], "heat_capacity_weighted_anharmonic_linewidth_percent_of_frequency": 1.8, "cubic_forces_at_classical_thermal_displacements_percent_of_harmonic": 16, "four_phonon_percent_of_heat_carrying_phonons_scattering": 4, "tunnelling_percent_of_conductivity": 5}, "structure": {"cell": {"a": 4.44, "c": 8.721}, "sites": [["Cr", "2a", 0, 0, 0], ["Mo", "2a", 0, 0, 0.3297], ["Si", "2a", 0, 0, 0.6632], ["O", "4c", 0.1881, 0.1881, 0.5087], ["O", "4c", 0.1908, 0.1908, 0.816], ["O", "4c", 0.2159, 0.2159, 0.1623]], "relaxed_in": "r²SCAN+U (U = 1 eV on Cr and 2.7 eV on Mo)", "starting_structure": "a calculated one from the Alexandria database"}, "ground_state": {"method": "r²SCAN+U", "program": "dft", "energy_above_hull_meV_per_atom": 70, "magnetic_order": "antiferromagnetic"}, "notes_on_the_results": {"notes": ["The conductivity would be 4% higher without four-phonon scattering, and unchanged in the relaxation-time approximation.", "Our own correction for the longest sound waves, which phono3py's mesh samples poorly, gives 15% of the conductivity.", "The grains' walls are taken to scatter every phonon. The conductivity in grains includes 0.67 W/(m K) of tunnelling, which was calculated again with the walls' scattering added to the modes' widths. The values by axis within one grain include tunnelling.", "Tunnelling isn't calculated again for the mean values without four-phonon scattering and with one isotope of each element, but is held at 0.66 W/(m K).", "By the fitted force constants, the lowest optical mode at Γ is 156 cm⁻¹, moving the atoms mostly perpendicular to c, with 78% of its kinetic energy on Mo; and the lowest mode of the waves that double the cell, at Z, is 96 cm⁻¹, moving the atoms mostly perpendicular to c, with 40% of its kinetic energy on Mo, 31% on O (12% on O2) and 19% on Cr. A mode can be low because its atoms are heavy, so these shares needn't show which atom is held most loosely.", "A separate calculation of its harmonic spectrum, by frozen waves, found no imaginary mode at its own wavevectors."]}, "run_times": {"this_property": ["Drawing of randomly displaced supercells: 2 s on 4 vCPUs (Intel Xeon).", "r²SCAN+U single point, 82 runs (spin-polarised): from 18 s (54 atoms, 12 k-points) to 3.0 min (90 atoms, 3×3×3 k-mesh) on 16 vCPUs, summing to 73 min.", "PBEsol+U single point, 5 runs (18 atoms, spin-polarised): from 13 s (36 k-points, light settings) to 80 s (216 k-points) on 4 vCPUs (Intel Xeon), summing to 3.1 min.", "PBEsol+U search for the lowest filling of the orbitals, 2 runs (18 atoms, 18 k-points, spin-polarised, light settings): 22 to 78 s each on 4 vCPUs (Intel Xeon).", "PBEsol+U relaxation (18 atoms, 75 k-points, spin-polarised, 5 steps): 17 s on 16 vCPUs (Intel Xeon).", "PBEsol+U single point with band energies (18 atoms, 216 k-points, bands at 86 k-points, spin-polarised): 31 s on 16 vCPUs (Intel Xeon).", "PBEsol+U single point with band energies (18 atoms, 216 k-points, bands at 12 k-points, spin-polarised): 89 s on 4 vCPUs (Intel Xeon).", "PBEsol+U DFPT permittivity and Born charges with their ground state (18 atoms, 128 k-points, further k-points of its own for the field's response, spin-polarised): 58 s on 16 vCPUs (Intel Xeon).", "phono3py and FourPhonon, phonon Boltzmann transport with three-phonon scattering and randomly sampled four-phonon processes, after a fit of force constants to given forces (18 atoms, 405 three-phonon q-points): 3.3 min on 16 vCPUs (Intel Xeon).", "Together these used 21 vCPU-hours."]}}